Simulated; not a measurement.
{"material": "amorphous Al₀.₈Ca₀.₂O₀.₈₅N₀.₃₇ on 4H-SiC", "family": "amorphous insulators on GaN and silicon carbide", "design": {"channel": "4H-SiC", "host": "Al", "guest": "Ca", "share": 0.2, "nitrogen": 0.3}, "what": "one cell of amorphous Al₀.₈Ca₀.₂O₀.₈₅N₀.₃₇", "formula": "Al44Ca11N20O47", "method": "Quenched from the melt with the learned potential PET-MAD, which also gave the vibrations, and relaxed with its cell in r²SCAN (our DFT code). The gap with vibrations is from one snapshot, so its difference from the gap at rest is noisy. A gap is at Γ. It passes over one filled level for every 20 anions, and up to as many empty ones that are spread over fewer than ten atoms. The optical permittivity is from r²SCAN in VASP.", "check_against_measurements": {"summary": "Barriers for holes were compared with 18 photoemission values from three groups, mostly of simple oxides on GaN. A change of insulator within one group's values was 0.63 eV off, against 1.03 eV for predicting no change, but among the metal oxides alone it was hardly better than predicting no change. Barriers for electrons failed the same check (1.6 eV off, no better than no change), and oxynitrides, the interface's own dipole and the other properties are unchecked.", "properties": {"barrier for holes": {"bar": "missed, with an error in a change of 0.63 eV, where 0.5 was allowed and predicting no change gives 1.03", "least_change_taken_as_resolved": "0.65 eV"}}, "failed": {"barrier for electrons": "an error in a change of 1.63 eV, against a bar of 0.50 and 1.60 for predicting no change"}}, "known_limit": "Against 12 measured cases on GaN and SiC, ten of this method's conduction edges were within about 0.8 eV, as often high as low. MgO's was about 3 eV too low, and that of an oxide of Al and Ti 1.5 eV too high. So a change in the barrier for electrons between insulators was no better than predicting none.", "caveats": ["By our own rule, a cell is partly crystallised if its cations' strongest Bragg peak is over half a perfect crystal's. Glassy ones have 0.15 to 0.4 of it, and some lie between.", "The hybrid's gaps of these glasses can miss those of real films by about 2 eV either way. Silica's is 9.9 eV against a measured 8.9 (Afanas'ev and Stesmans, 2000), and MgO's barriers on GaN are 2.3 eV for holes and 0.1 for electrons, against a measured 1.2 and 2.8 (Supardan and colleagues, 2019)."], "quench_ps": 14.1, "partly_crystallised": false, "gap_ev": {"r2scan": 2.985, "hse06": 3.835, "dielectric_dependent_pbe0": 5.154, "dielectric_dependent_pbe0_with_vibrations": 4.953}, "cations": {"Al": {"anions_around": 4.045, "median_bond_angstrom": 1.818}, "Ca": {"anions_around": 5.636, "median_bond_angstrom": 2.457}}, "largest_force_left_ev_angstrom": 0.044, "structure_from_learned_potential": {"lattice_angstrom": [[11.76, 0.0, 0.0], [0.0, 11.76, 0.0], [0.0, 0.0, 11.76]], "sites_fractional": [["Al", 0.8806, 0.2385, 0.4018], ["O", 0.6048, 0.6941, 0.7193], ["Ca", 0.8734, 0.612, 0.0724], ["O", 0.4446, 0.7307, 0.3828], ["Al", 0.7891, 0.9723, 0.5229], ["Al", 0.237, 0.0253, 0.292], ["O", 0.1571, 0.7453, 0.8412], ["Al", 0.3986, 0.1662, 0.458], ["Al", 0.5082, 0.3086, 0.0018], ["Al", 0.4967, 0.6031, 0.4339], ["Al", 0.5058, 0.9446, 0.262], ["O", 0.4242, 0.1828, 0.0007], ["O", 0.8767, 0.0066, 0.6437], ["O", 0.2508, 0.0546, 0.6798], ["Ca", 0.5428, 0.8296, 0.5381], ["Al", 0.9385, 0.1621, 0.898], ["Al", 0.3071, 0.8008, 0.3686], ["N", 0.463, 0.113, 0.7659], ["Al", 0.7235, 0.3435, 0.1733], ["Al", 0.4863, 0.74, 0.8029], ["N", 0.3775, 0.6298, 0.8496], ["Al", 0.3002, 0.6467, 0.1506], ["N", 0.3586, 0.9302, 0.29], ["N", 0.434, 0.5602, 0.1339], ["N", 0.2262, 0.5571, 0.0333], ["Ca", 0.5999, 0.6313, 0.2025], ["O", 0.9926, 0.8591, 0.0187], ["Ca", 0.8379, 0.1963, 0.6415], ["O", 0.8712, 0.0272, 0.8956], ["N", 0.2212, 0.7026, 0.2703], ["Ca", 0.0595, 0.894, 0.487], ["Ca", 0.5793, 0.3435, 0.514], ["O", 0.6474, 0.9559, 0.3191], ["Al", 0.7694, 0.7059, 0.4145], ["O", 0.3269, 0.7617, 0.0479], ["O", 0.268, 0.2845, 0.7674], ["O", 0.7157, 0.2005, 0.2466], ["O", 0.3493, 0.3593, 0.2908], ["O", 0.5255, 0.2022, 0.3894], ["Al", 0.3878, 0.0821, 0.1086], ["Al", 0.4601, 0.8359, 0.0336], ["O", 0.0253, 0.2543, 0.4412], ["N", 0.8202, 0.9676, 0.1661], ["Al", 0.074, 0.4851, 0.6809], ["Al", 0.1455, 0.4267, 0.0738], ["Al", 0.0161, 0.7804, 0.8836], ["Ca", 0.8048, 0.635, 0.7661], ["Al", 0.9135, 0.9916, 0.0436], ["Al", 0.9679, 0.4844, 0.9087], ["Al", 0.2557, 0.2506, 0.2567], ["N", 0.9961, 0.147, 0.0466], ["O", 0.4134, 0.8409, 0.6987], ["O", 0.5448, 0.7958, 0.9242], ["O", 0.1803, 0.2976, 0.9916], ["Al", 0.9076, 0.9435, 0.7722], ["O", 0.4334, 0.0323, 0.5399], ["N", 0.5586, 0.3312, 0.1542], ["Al", 0.5523, 0.071, 0.6303], ["Al", 0.5661, 0.2047, 0.249], ["O", 0.8879, 0.8015, 0.7995], ["O", 0.2102, 0.5153, 0.6471], ["O", 0.8163, 0.4821, 0.891], ["O", 0.8527, 0.2573, 0.826], ["Al", 0.4597, 0.4349, 0.2251], ["Al", 0.1486, 0.2958, 0.8458], ["O", 0.1384, 0.3383, 0.2146], ["Al", 0.1488, 0.0491, 0.7916], ["Al", 0.2527, 0.6836, 0.9322], ["N", 0.8387, 0.5634, 0.4234], ["O", 0.4091, 0.9737, 0.005], ["O", 0.2729, 0.1531, 0.3757], ["O", 0.5599, 0.841, 0.1556], ["Ca", 0.287, 0.432, 0.4832], ["O", 0.6976, 0.4868, 0.6343], ["Al", 0.7098, 0.868, 0.2076], ["O", 0.0573, 0.9374, 0.7857], ["Al", 0.3873, 0.0785, 0.8979], ["Al", 0.9853, 0.5848, 0.4861], ["N", 0.3897, 0.2732, 0.5678], ["Ca", 0.0432, 0.8253, 0.2065], ["Ca", 0.2658, 0.7001, 0.6676], ["O", 0.8023, 0.3264, 0.503], ["O", 0.8147, 0.831, 0.4802], ["Al", 0.3276, 0.9379, 0.6085], ["O", 0.0643, 0.4162, 0.8113], ["Al", 0.9422, 0.2971, 0.1129], ["Al", 0.5938, 0.5892, 0.6179], ["O", 0.2315, 0.0788, 0.9148], ["Al", 0.0501, 0.3608, 0.3414], ["N", 0.9941, 0.4288, 0.0475], ["Al", 0.1573, 0.1527, 0.0378], ["O", 0.0619, 0.1749, 0.8061], ["N", 0.2484, 0.1243, 0.1606], ["N", 0.0935, 0.4925, 0.4089], ["O", 0.9774, 0.6082, 0.2283], ["Al", 0.3865, 0.5331, 0.9854], ["O", 0.0376, 0.7135, 0.4305], ["O", 0.6381, 0.1972, 0.651], ["Al", 0.768, 0.0609, 0.2874], ["O", 0.7526, 0.4974, 0.1849], ["O", 0.1091, 0.957, 0.315], ["O", 0.4168, 0.4023, 0.9333], ["N", 0.9024, 0.3417, 0.2688], ["Al", 0.8714, 0.5024, 0.2833], ["N", 0.9422, 0.5325, 0.6283], ["O", 0.9715, 0.6342, 0.9111], ["N", 0.6197, 0.3029, 0.8958], ["Al", 0.3391, 0.1876, 0.683], ["O", 0.6517, 0.972, 0.5893], ["O", 0.634, 0.6668, 0.4834], ["Al", 0.1032, 0.6216, 0.3223], ["O", 0.5087, 0.0807, 0.1921], ["Ca", 0.3762, 0.4497, 0.7423], ["O", 0.5377, 0.4974, 0.339], ["Al", 0.5783, 0.2169, 0.7856], ["O", 0.7476, 0.736, 0.2646], ["Al", 0.7645, 0.3429, 0.9117], ["Al", 0.8176, 0.468, 0.5489], ["N", 0.8287, 0.091, 0.426], ["O", 0.7999, 0.2976, 0.0529], ["N", 0.455, 0.5403, 0.5691], ["N", 0.2535, 0.8417, 0.5163]]}, "structure_after_r2scan": {"lattice_angstrom": [[12.152, -0.088, 0.354], [-0.088, 11.313, -0.016], [0.354, -0.016, 11.639]], "sites_fractional": [["Al", 0.9024, 0.2245, 0.4137], ["O", 0.6066, 0.7083, 0.7026], ["Ca", 0.9104, 0.679, 0.0878], ["O", 0.4653, 0.7791, 0.3749], ["Al", 0.7946, 0.9793, 0.5275], ["Al", 0.2258, 0.0226, 0.2998], ["O", 0.1674, 0.7444, 0.8472], ["Al", 0.3927, 0.1765, 0.4578], ["Al", 0.5237, 0.2889, 0.009], ["Al", 0.498, 0.632, 0.4156], ["Al", 0.4957, 0.9172, 0.2752], ["O", 0.4152, 0.1834, 0.0241], ["O", 0.8774, 0.0084, 0.6442], ["O", 0.2514, 0.0516, 0.6763], ["Ca", 0.5718, 0.8529, 0.5411], ["Al", 0.9446, 0.1583, 0.903], ["Al", 0.3121, 0.8003, 0.3656], ["N", 0.4457, 0.1345, 0.7713], ["Al", 0.7235, 0.3358, 0.1767], ["Al", 0.4883, 0.7409, 0.7947], ["N", 0.3796, 0.6234, 0.8357], ["Al", 0.3145, 0.6248, 0.1448], ["N", 0.3458, 0.9289, 0.2648], ["N", 0.4463, 0.5411, 0.1021], ["N", 0.2398, 0.5408, 0.0265], ["Ca", 0.6214, 0.6069, 0.1525], ["O", 0.9866, 0.8501, 0.011], ["Ca", 0.7818, 0.1932, 0.6784], ["O", 0.8767, 0.0197, 0.8976], ["N", 0.2577, 0.6632, 0.2919], ["Ca", 0.091, 0.9001, 0.5327], ["Ca", 0.5547, 0.365, 0.5026], ["O", 0.6375, 0.9488, 0.3229], ["Al", 0.7629, 0.697, 0.402], ["O", 0.3336, 0.751, 0.0491], ["O", 0.2549, 0.2954, 0.767], ["O", 0.7069, 0.1982, 0.257], ["O", 0.353, 0.3591, 0.2868], ["O", 0.5186, 0.2127, 0.3887], ["Al", 0.3785, 0.0521, 0.1324], ["Al", 0.4639, 0.8266, 0.032], ["O", 0.0448, 0.24, 0.4312], ["N", 0.8141, 0.9602, 0.1678], ["Al", 0.0606, 0.4888, 0.6749], ["Al", 0.1444, 0.4204, 0.0739], ["Al", 0.024, 0.7767, 0.8722], ["Ca", 0.7987, 0.6282, 0.7699], ["Al", 0.9151, 0.983, 0.0452], ["Al", 0.9558, 0.4798, 0.9196], ["Al", 0.2566, 0.2498, 0.2555], ["N", 0.9972, 0.1346, 0.0524], ["O", 0.4223, 0.8486, 0.6982], ["O", 0.5483, 0.7801, 0.9201], ["O", 0.1796, 0.2899, 0.99], ["Al", 0.9128, 0.9404, 0.7688], ["O", 0.4422, 0.0412, 0.54], ["N", 0.5682, 0.3282, 0.1541], ["Al", 0.5415, 0.1023, 0.6381], ["Al", 0.5622, 0.1949, 0.2481], ["O", 0.8976, 0.7916, 0.7895], ["O", 0.1946, 0.5257, 0.6357], ["O", 0.8094, 0.4754, 0.901], ["O", 0.8666, 0.2563, 0.8323], ["Al", 0.4628, 0.4331, 0.2155], ["Al", 0.1372, 0.3021, 0.8486], ["O", 0.151, 0.3476, 0.2167], ["Al", 0.1539, 0.0409, 0.7956], ["Al", 0.2603, 0.6776, 0.9333], ["N", 0.8394, 0.5601, 0.4196], ["O", 0.4126, 0.9668, 0.0044], ["O", 0.2776, 0.1511, 0.377], ["O", 0.56, 0.8276, 0.1516], ["Ca", 0.2735, 0.4664, 0.4551], ["O", 0.6859, 0.4889, 0.6187], ["Al", 0.6969, 0.8629, 0.2034], ["O", 0.0609, 0.9282, 0.7686], ["Al", 0.3824, 0.0841, 0.9108], ["Al", 0.9761, 0.5934, 0.4839], ["N", 0.377, 0.2881, 0.5673], ["Ca", 0.9453, 0.8919, 0.3191], ["Ca", 0.2767, 0.7005, 0.6697], ["O", 0.8256, 0.3083, 0.5233], ["O", 0.7977, 0.8327, 0.4709], ["Al", 0.3413, 0.9395, 0.6079], ["O", 0.0532, 0.4192, 0.8089], ["Al", 0.9417, 0.2858, 0.1196], ["Al", 0.5892, 0.5983, 0.603], ["O", 0.231, 0.0641, 0.9186], ["Al", 0.0552, 0.3609, 0.3406], ["N", 0.9984, 0.4192, 0.0507], ["Al", 0.1557, 0.1421, 0.0415], ["O", 0.0685, 0.1665, 0.8147], ["N", 0.2377, 0.1163, 0.1653], ["N", 0.0847, 0.4994, 0.4118], ["O", 0.9911, 0.6115, 0.232], ["Al", 0.3949, 0.5118, 0.9573], ["O", 0.0334, 0.731, 0.432], ["O", 0.6015, 0.2468, 0.6533], ["Al", 0.7574, 0.0586, 0.2885], ["O", 0.7639, 0.4869, 0.1909], ["O", 0.1052, 0.9593, 0.352], ["O", 0.4543, 0.3819, 0.887], ["N", 0.9148, 0.331, 0.2771], ["Al", 0.8831, 0.4955, 0.2758], ["N", 0.9312, 0.5365, 0.6288], ["O", 0.9735, 0.6318, 0.9118], ["N", 0.6351, 0.262, 0.9019], ["Al", 0.3282, 0.1944, 0.6859], ["O", 0.6607, 0.0177, 0.5996], ["O", 0.6305, 0.6738, 0.4681], ["Al", 0.1088, 0.6336, 0.3221], ["O", 0.5063, 0.0653, 0.1983], ["Ca", 0.3541, 0.4524, 0.7065], ["O", 0.5303, 0.5224, 0.3158], ["Al", 0.5378, 0.2694, 0.795], ["O", 0.7491, 0.7278, 0.2498], ["Al", 0.7664, 0.3261, 0.9221], ["Al", 0.8164, 0.4607, 0.5497], ["N", 0.8458, 0.0714, 0.4071], ["O", 0.8061, 0.281, 0.0612], ["N", 0.4503, 0.5621, 0.5529], ["N", 0.268, 0.8402, 0.5177]]}, "run_times": ["r²SCAN and HSE06 on the channel's crystal in our DFT code (8 atoms): 8 s on 16 vCPUs (Intel Xeon).", "melt, quench and vibrations of the glass with PET-MAD, 6 runs (122 atoms): 1,854 to 3,709 s each on 4 vCPUs (AMD EPYC).", "r²SCAN relaxation of the glass in our DFT code, 6 runs (122 atoms): 168 to 503 s each on 16 vCPUs (AMD EPYC, Intel Xeon).", "levels of the glass in our DFT code, once with HSE06 and twice with dielectric-dependent PBE0, 6 runs (122 atoms): 201 to 718 s each on 16 vCPUs (Intel Xeon).", "melt and quench of the insulator on the channel with PET-MAD, 10 runs (298 atoms): 1,309 to 1,564 s each on 16 vCPUs (AMD EPYC).", "r²SCAN relaxation of the stack in our DFT code, 10 runs (394 atoms): 174 to 1,010 s each on 16 vCPUs (AMD EPYC, Intel Xeon)."]}